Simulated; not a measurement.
{"material": "amorphous Zr₅₅Nb₂₅Al₂₀ oxide", "nominal_atomic_percent": {"Al": 6.61, "Nb": 8.26, "O": 66.94, "Zr": 18.18}, "how_its_cells_were_made": "The learned potential PET-MAD-S 1.6 cooled 6 melts of about 99 atoms (starting temperature 3500 to 4300 K) at 78 to 95 K/ps, with its pressure corrected to DFT's, to 45% of their starting temperature, and then to 300 K in a few ps. VASP, in r²SCAN+rVV10 without spin, then relaxed each glass's atoms and volume at 0 K. Springs kept the hot anions from pairing. So fast a quench leaves more disorder than a real glass has, and the composition may really crystallise or unmix.", "cell": "Number 5 of 6. One cell's values scatter about the glass's.", "atoms_in_the_cell": {"Al": 6, "Nb": 8, "O": 65, "Zr": 18}, "structure": {"method": "A learned potential's quench, last relaxed in r²SCAN+rVV10 by our DFT code.", "cubic_cell_side_angstrom": 10.547, "positions_angstrom": {"Al": [[5.1, 0.64, 2.33], [2.05, 0.25, 1.59], [7.79, 0.83, 7.94], [6.45, 1.09, 10.12], [7.86, 4.06, 9.78], [10.41, 1.08, 6.48]], "Nb": [[7.06, 3.74, 2.0], [8.67, 8.72, 5.9], [8.65, 7.33, 9.55], [0.29, 4.36, 10.38], [3.56, 8.29, 5.6], [2.36, 1.28, 4.39], [1.94, 1.17, 9.23], [2.57, 4.44, 2.6]], "O": [[6.62, 1.55, 5.52], [5.28, 7.81, 0.96], [8.37, 10.3, 1.65], [6.99, 2.59, 0.32], [10.51, 8.06, 9.84], [0.14, 5.94, 1.11], [7.11, 7.67, 5.85], [0.72, 6.89, 7.41], [0.39, 0.49, 8.2], [4.71, 6.87, 7.01], [8.54, 7.38, 0.93], [6.22, 10.12, 3.15], [9.82, 7.5, 4.86], [5.6, 0.03, 0.69], [3.76, 4.26, 3.99], [1.51, 5.59, 9.63], [1.6, 2.86, 3.64], [8.68, 9.98, 4.51], [0.86, 5.29, 3.52], [5.9, 2.16, 2.73], [2.1, 9.58, 9.34], [2.67, 8.26, 7.3], [7.59, 7.43, 3.13], [6.55, 4.97, 5.65], [4.11, 1.62, 5.01], [3.27, 7.33, 10.0], [2.49, 9.08, 1.4], [3.24, 1.27, 7.9], [8.81, 2.16, 2.3], [6.99, 6.56, 8.42], [9.15, 8.24, 7.74], [7.26, 8.62, 9.76], [6.17, 1.42, 8.42], [2.86, 6.23, 1.81], [9.1, 5.42, 9.65], [0.27, 8.07, 2.43], [1.89, 7.47, 4.86], [0.01, 9.77, 6.1], [1.02, 0.26, 3.16], [8.73, 4.64, 2.05], [9.64, 2.13, 4.89], [9.3, 4.97, 4.57], [3.78, 4.02, 1.23], [8.12, 0.54, 9.64], [10.09, 4.4, 6.87], [5.94, 5.0, 2.89], [7.51, 3.28, 4.03], [2.37, 5.14, 6.46], [4.95, 9.6, 8.69], [0.84, 3.57, 1.48], [7.4, 3.9, 8.07], [3.41, 0.86, 2.61], [9.34, 3.06, 10.15], [4.9, 9.56, 6.13], [4.56, 7.39, 4.26], [8.95, 1.8, 7.18], [3.18, 0.78, 0.12], [7.42, 9.92, 7.05], [1.37, 2.95, 9.46], [1.44, 1.54, 5.94], [4.33, 5.15, 9.09], [6.59, 4.95, 0.36], [4.99, 3.27, 6.72], [2.62, 9.83, 4.85], [0.69, 0.7, 0.5]], "Zr": [[7.06, 8.76, 1.5], [9.34, 1.15, 0.58], [6.15, 8.34, 7.77], [1.47, 7.41, 0.69], [5.46, 3.28, 4.73], [0.77, 9.0, 4.17], [10.12, 3.45, 3.36], [4.55, 5.84, 0.48], [7.67, 1.03, 3.78], [0.74, 8.89, 8.04], [2.69, 6.24, 8.03], [9.53, 6.52, 2.74], [5.72, 4.97, 7.62], [0.59, 5.75, 5.73], [3.94, 9.27, 10.39], [8.5, 3.62, 6.13], [4.92, 0.97, 6.88], [6.28, 6.52, 4.3]]}}, "density": {"method": "The volume that VASP's r²SCAN+rVV10 gave after the learned potential's quench.", "known_error": "It was 4% from the measured density (root mean square) in 45 oxide glasses and dense films.", "g_per_cm3": 5.08}, "thermal_conductivity": {"method": "Calculated by the harmonic theory of Allen and Feldman, in r²SCAN+rVV10 without spin, by our plane-wave PAW DFT code. That relaxed the cell's atoms again at its volume, to 0.003 eV/Å, and found its force constants by perturbation theory, at 500 eV and Γ. They were interpolated to 4×4×4 wavevectors, with the long-ranged forces of the Born charges. A mode's diffusivity sums its couplings to the others by the heat flux, and we gave that sum's delta function a Gaussian's standard deviation of 1.2 meV, which is four spacings of the lower half of the modes. The modes have Bose–Einstein statistics, and the structure is frozen at every temperature. Anharmonicity, the long free paths of sound waves, any electrons' heat and a film's interfaces are left out.", "known_error": "It usually reads low, and it failed its check on films. For about 55 bulk oxide glasses at room temperature, it gave a median 0.8 of the measured value, and 0.65 to 1.1 for eight in ten. About a quarter of those were measured as diffusivities, which we multiplied by our own heat capacities. For 19 oxide and nitride films the median was 0.8 too, but that range was 0.5 to 1.6, and it predicted the changes between one laboratory's films no better than assuming none. In–Zn and In–Ga–Zn oxides read 0.45 to 0.75, and no oxide of Hf or Zr could be checked. Other temperatures are nearly unchecked, and the cold values can be much lower still, as Si₃N₄'s was at 100 K.", "at_300_k_w_per_m_k": 1.03, "along_x_y_and_z_at_300_k_w_per_m_k": [1.09, 1.0, 0.99], "by_temperature_w_per_m_k": {"100 K": 0.464, "150 K": 0.679, "200 K": 0.835, "250 K": 0.947, "300 K": 1.03, "400 K": 1.13, "500 K": 1.19, "600 K": 1.22}}, "dielectric_response": {"method": "Perturbation theory in r²SCAN+rVV10 by our DFT code, on a shifted 2×2×2 mesh, with the ions' part from the harmonic modes at Γ. One soft mode can dominate that part in a cell.", "known_error": "These weren't themselves checked against measurements. In 356 oxide cells both constants were a median 2% above those of a method in VASP, whose static constant erred by about 25% against measured oxides. That one was 1.6 to 1.8 times too high for five of nine films with much La or Zr, and only 0.4 to 0.6 of the four highest measured constants, those of Nb₂O₅, SrTa₂O₆, LaLuO₃ and a bismuth borate.", "electronic_dielectric_constant": 4.65, "static_dielectric_constant": 23.8, "mean_born_charges_e": {"Al": 3.13, "Nb": 6.2, "O": -2.48, "Zr": 5.17}}, "run_times": ["r²SCAN+rVV10 relaxation, perturbation theory with a field and Allen–Feldman sums in our DFT code (97 atoms): 500 s on 16 vCPUs (AMD EPYC)."]}